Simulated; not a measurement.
{"what": "The passage of one Re atom through monolayer 1T-PtSe₂ with one Pt vacancy.", "series": ["Metals through monolayer 1T-PtSe₂ with one Pt vacancy (the metal changes)", "Re through openings in monolayer 1T-PtSe₂ (the opening changes)", "Re through sheets with one metal vacancy (the sheet changes)"], "method": "Plane-wave PAW DFT in our DFT code, with a smooth cutoff about 570 eV, Gaussian smearing of 0.01 eV, a dipole correction and a search for lower electronic states at each minimum and top. Structures, and every value that names no other method, are from r²SCAN+rVV10 on Γ alone, at its own lattice constant. The values of HSE06+rVV10, rev-vdW-DF2, RPBE are single points at those structures, and not their own minima or saddles. HSE06's rVV10 has our DFT code's own fitted damping. RPBE has no dispersion. Each value under energies includes the change that r²SCAN+rVV10 gave on a Γ-centred 3×3 k-mesh. The periodic cell is neutral, with one guest, and the sheet free-standing, with no substrate, metal film or field. Energies are static, with no zero-point or thermal terms, and with collinear spin and no spin–orbit coupling.", "search": "The learned potential PET-MAD-S 1.6 proposed the structures: it dropped the atom on up to ten spots of each face (or of one, where they're alike) and put it at 16 random places in the sheet, all within 2.7 Å of the defect's middle, and relaxed 5 ways through, of which 1 had its minima relaxed in DFT. The minima and tops given here were then relaxed in r²SCAN+rVV10, with every atom free and the cell fixed, the tops by a climbing elastic band. The atom was also dropped into the widest channel, and straight over the potential's best landing, in r²SCAN+rVV10 itself. The path is the lowest over all those hops, which may be joined through copies by symmetry. Hops that looked far lower than the highest weren't climbed. No path was tried on which the atom stays behind in place of one of the sheet's, so a lower route may exist. In the empty opening one Se has moved into the Pt site. If no minimum had that Se back and the guest on that site, one was started so.", "lab_check": "The barriers are unchecked, as we found no measured one for a metal's passage through a known opening. Against related measurements, mostly on supported sheets or bulk crystals, r²SCAN+rVV10 missed two of our marks. Taking a top under the free atom's energy plus 0.3 eV as passable, it gave 4 of 5 reported outcomes (3 of them inferred with DFT's help), but not the only one that was blocked, Au at bilayer silica. For K on graphene it gave a binding 46% (0.46 eV) stronger, and a height just over 7% lower, than those on graphite, against marks of 25% and 7%. It met our marks on 6 bond lengths in graphene's holes (1.2% off on average; 4 are EXAFS fits of N-doped carbon powders) and on adatoms' sites and magnetism (5 of 6 right, but not Co's site).", "known_errors": "The search can miss a lower path or minimum. A second one, with other random starts and twice the effort, moved 5 of 58 random cases' barriers by over 0.1 eV: one down by 0.4 eV (53%), and four up by 8 to 14%. Another learned potential led DFT to a barrier over 0.1 eV lower in 2 of 27 (by 4 to 5%), and to such a deeper minimum in 1 of 28 (by 7% of its binding). Cells about twice as large moved 10 barriers by 0.05 eV on average (1.5% of their mean, but 45% of the smallest), and their binding energies by up to 7%, though the cases that depend most on the k-mesh weren't among them. In 4 cases VASP, on the same structures, differed by up to 0.02 eV in the barrier (at most 8%) and up to 0.13 eV in the binding energy (29% of that one).", "definitions": "A minimum counts if the guest has pulled none of the sheet's atoms from its place and lies within 3.5 Å of the defect's axis, or else only where no other was found. A landing is the lowest such one that an atom dropped from that side relaxed into, which can lie within the sheet, or at which the proposed paths stopped at over 1.8 Å from the middle on that side, if the way from there has the same top. A barrier is the path's top over that landing, so it leaves out the energy to get away again afterwards. The binding energy is the free atom's and the empty sheet's, less that of the deepest minimum that counts, which needn't lie on the path. A height is over the sheet's middle plane, as that lies about the atom. The solid metal is hcp Re. Here the atoms also count as in their places if all are within 1 Å of their sites in the perfect lattice, though moves and changed bonds count from the rebuilt empty opening.", "doubts": ["Some of these results are doubtful; see the notes after them."], "empty_sheet": {"cell": "Se32Pt15", "unstrained_lattice_constant_A": 3.684, "faces_are_alike": false, "widest_straight_channel_radius_to_the_nuclei_A": 1.81, "cell_moment_muB": {"r²SCAN+rVV10": 0.0, "HSE06+rVV10": 0.0, "rev-vdW-DF2": 0.0, "RPBE": 0.0}, "highest_filled_and_lowest_empty_level_from_the_upper_vacuum_eV": {"r²SCAN+rVV10": [-5.44, -4.6], "HSE06+rVV10": [-5.63, -4.49]}, "about": "This is the lowest form that was found from starts near the plain cut. One whose atoms have hopped to other sites could be lower.", "largest_move_as_the_opening_relaxed_A": 2.25, "rebuilt": "Its lowest form that was found, which is used here, has moved one Se from a height of -1.3 to -0.2 Å."}, "free_atom_moment_muB": {"r²SCAN+rVV10": 5.0, "HSE06+rVV10": 5.0, "rev-vdW-DF2": 5.0, "RPBE": 5.0}, "outcome": "From above the atom relaxes as far as it does from below, so no barrier was found on the way in. What holds it back is the depth of its minimum. Another drop stopped further out, at a height of 1.4 Å and 2.8 eV higher in r²SCAN+rVV10, and the hop in from there wasn't climbed. From below, another drop stopped further out, at a height of -0.7 Å and 2.8 eV higher in r²SCAN+rVV10, and the hop in from there wasn't climbed.", "energies": {"barrier_from_above_eV": {"r²SCAN+rVV10": 0.0}, "barrier_from_below_eV": {"r²SCAN+rVV10": 0.0}, "binding_energy_eV": {"r²SCAN+rVV10": 10.12, "HSE06+rVV10": 10.18, "rev-vdW-DF2": 9.28, "RPBE": 8.42}, "deepest_minimum_over_the_solid_metal_eV": {"r²SCAN+rVV10": -2.16}}, "agreement": {"binding_energy": "The 4 functionals span 1.76 eV (17% of r²SCAN+rVV10's value), and agree on the sign."}, "landing_from_above": {"height_A": 0.0, "nearest_neighbours_A": {"Se": [2.56, 2.56, 2.56, 2.56, 2.56, 2.56]}, "guest_hirshfeld_moment_muB": 2.21, "guest_bader_charge_e": 1.12, "sheet_bonds_opened": ["Se–Se from 2.60 to 3.49 Å", "Se–Se from 2.61 to 5.11 Å", "Se–Se from 2.68 to 3.73 Å", "Se–Se from 2.68 to 3.73 Å", "Se–Se from 2.60 to 3.50 Å"], "sheet_bonds_made": ["Pt–Se from 3.55 to 2.52 Å", "Pt–Se from 3.55 to 2.52 Å"], "largest_move_of_a_sheet_atom_A": 2.3, "cell_moment_muB": {"r²SCAN+rVV10": 3.0, "HSE06+rVV10": 3.0, "rev-vdW-DF2": 3.0, "RPBE": 3.0}, "highest_filled_and_lowest_empty_level_from_the_upper_vacuum_eV": {"r²SCAN+rVV10": [-5.85, -4.66], "HSE06+rVV10": [-6.05, -4.48]}}, "structures": {"about": "Cartesian positions in Å, from r²SCAN+rVV10, of the guest and of 24 of the sheet's atoms about its way.", "cell": [[14.737, 0.0, 0.0], [-7.368, 12.763, 0.0], [0.0, 0.0, 17.0]], "empty": ["Se 1.89 -1.15 1.36", "Se 0.00 -0.21 -0.15", "Pt -1.84 3.14 -0.05", "Se 0.00 2.02 1.21", "Se -1.96 1.08 -1.46", "Se -1.82 5.26 1.28", "Se -3.68 4.21 -1.35", "Pt 1.82 -3.24 0.06", "Pt 3.67 -0.04 -0.03", "Se 3.62 -2.17 -1.35", "Pt 1.84 3.14 -0.05", "Se 3.67 2.09 1.30", "Se 1.96 1.08 -1.46", "Se 1.82 5.26 1.28", "Se 0.00 4.22 -1.39", "Se 5.51 1.01 -1.34", "Se 3.68 4.21 -1.35", "Pt -3.67 -0.04 -0.03", "Se -1.89 -1.15 1.36", "Se -3.62 -2.17 -1.35", "Se -3.67 2.09 1.30", "Se -5.51 1.01 -1.34", "Pt -1.82 -3.24 0.06", "Se 0.00 -4.28 1.34"], "landing_from_above": ["Re 0.00 0.00 0.00", "Se 1.86 -1.08 1.38", "Se 0.00 -2.15 -1.38", "Pt -1.84 3.19 0.00", "Se 0.00 2.15 1.38", "Se -1.87 1.08 -1.38", "Se -1.84 5.31 1.33", "Se -3.68 4.25 -1.33", "Pt 1.84 -3.19 0.00", "Pt 3.68 0.00 0.00", "Se 3.68 -2.13 -1.32", "Pt 1.84 3.19 0.00", "Se 3.68 2.13 1.32", "Se 1.86 1.08 -1.38", "Se 1.84 5.31 1.33", "Se 0.00 4.25 -1.32", "Se 5.52 1.06 -1.33", "Se 3.68 4.25 -1.33", "Pt -3.68 0.00 0.00", "Se -1.87 -1.08 1.38", "Se -3.68 -2.13 -1.32", "Se -3.68 2.13 1.32", "Se -5.52 1.06 -1.33", "Pt -1.84 -3.19 0.00", "Se 0.00 -4.25 1.32"]}, "notes_on_the_results": {"doubts": ["The finer k-mesh moved r²SCAN+rVV10's binding energy from 9.70 to 10.12 eV, so it probably depends on the cell's size too."]}, "run_times": ["relaxation with r²SCAN+rVV10 in our DFT code (3 atoms): 9 s on 8 vCPUs (AMD EPYC).", "starting structures, relaxed by the learned potential PET-MAD-S 1.6 (47 atoms): 36 s on 4 vCPUs (AMD EPYC).", "r²SCAN+rVV10 relaxations in our DFT code, with searches for lower electronic states, 42 runs (47 to 48 atoms): 65 to 1,995 s each on 16 vCPUs (AMD EPYC, Intel Xeon).", "a search for resting places and paths, by the learned potential PET-MAD-S 1.6 (48 atoms): 883 s on 8 vCPUs (AMD EPYC).", "single points in our DFT code, with searches for lower electronic states, by r²SCAN+rVV10, rev-vdW-DF2, RPBE, 4 runs (1 to 48 atoms): 37 to 674 s each on 16 vCPUs (AMD EPYC).", "HSE06+rVV10 single point in our DFT code, started from r²SCAN+rVV10's, with searches for lower electronic states, 2 runs (48 atoms): 27 to 44 s each on one H100.", "HSE06+rVV10 single point in our DFT code, started from r²SCAN+rVV10's, with searches for lower electronic states, 2 runs (1 to 47 atoms): 14 to 75 s each on one H200.", "r²SCAN+rVV10 relaxation of the solid metal in our DFT code (2 atoms): 15 s on 8 vCPUs (AMD EPYC)."]}